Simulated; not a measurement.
{"formula": "TlYGeCl6", "space_group": "P312", "property": "refractive index and optical absorption", "method": {"name": "r²SCAN+rVV10 by independent particles, moved to HSE06's gap, without excitons, local fields, phonons or spin–orbit coupling", "program": "dft", "known_error": "In our tests on 54 crystals with direct gaps over 1.2 eV, it missed the refractive index measured below the gap by 3% on average, while Abbe numbers were about a quarter too high, and absorption near the edge was often only half the measured."}, "notes": ["The onsets share the error of HSE06's gap. In our tests on ten halides of Tl or Pb, HSE06 without spin–orbit coupling missed the measured gap by 0.3 eV on average, either way.", "In our tests on five halides of Tl or Pb, HSE06's gap with the coupling was 0.4 to 1.0 eV narrower than the measured one.", "Coordinates of k are in the reciprocal axes of the conventional cell.", "The remaining notes are on the crystal's structure and ground state.", "The gap of a halide in r²SCAN+rVV10 is typically 25 to 35% too narrow, by our tests.", "With spin–orbit coupling a gap in r²SCAN+rVV10 is usually too narrow, so it needn't be nearer the real one than the gap without."], "caution": "Some of these results are doubtful; see the notes after them.", "values": {"refractive_index_at_long_wavelengths": 1.92, "electronic_permittivity": 3.68, "refractive_index_at_589_nm": 1.98, "refractive_index_at_589_nm_by_polarisation": {"across c": 1.99, "along c": 1.95}, "birefringence_at_long_wavelengths": 0.032, "birefringence_at_589_nm": 0.038, "abbe_number": 21, "onset_of_direct_absorption_at_1_per_μm_eV": 4.77, "onset_above_band_gap_eV": 0.23, "onset_of_direct_absorption_at_10_per_μm_eV": 4.8, "direct_absorption_at_589_nm_per_μm": 0, "efficiency_of_an_ideal_solar_cell_0.5_μm_thick_by_direct_absorption_percent": 0.0}, "structure": {"cell": {"a": 6.925, "c": 6.597}, "sites": [["Tl", "1a", 0, 0, 0], ["Y", "1d", "1/3", "2/3", 0.5], ["Ge", "1f", "2/3", "1/3", 0.5], ["Cl", "6l", 0.002, 0.376, 0.2712]], "relaxed_in": "r²SCAN+rVV10", "starting_structure": "a calculated one from the Alexandria database"}, "ground_state": {"method": "r²SCAN+rVV10", "program": "dft", "energy_above_hull_meV_per_atom": 53, "magnetic_order": "none"}, "notes_on_the_results": {"notes": ["Every transition is moved up by 0.63 eV, which makes the least direct gap 4.77 eV, as in HSE06. The band gap in HSE06 is 4.55 eV, and without phonons nothing is absorbed between the two.", "The transition across r²SCAN+rVV10's least direct gap, at a point near k = (0.67, −0.33, 0.14), is allowed: its Kane energy 2|p|²/m is 2.13 eV, as a mean over polarisations (3.2 across c and 0.00 along c).", "The polarisations' onsets lie close together: their spread, from where one reaches 1 per μm to where all do, is 0.01 eV.", "Up to 12 eV, the mean ε₂, smoothed by 0.1 eV, has peaks of 7.5 at 5.2 eV, 3.3 at 5.7 eV, 6.4 at 6.9 eV and 3.1 at 9.4 eV.", "Spin–orbit coupling, which is left out, narrows the least direct gap by 0.16 eV, and may move the onsets by as much."]}, "run_times": {"this_property": ["HSE06 single point with band energies (9 atoms, 3×3×3 k-mesh, bands at 6 k-points): 19 s on 16 vCPUs (AMD EPYC).", "r²SCAN+rVV10 single point with independent-particle optics (9 atoms, 80 k-points, 94 bands, k·p interpolation between the k-points): 36 s on 4 vCPUs (Intel Xeon).", "r²SCAN+rVV10 single point with independent-particle optics (9 atoms, 80 k-points, 1 k-point for the optics, 29 empty bands): 35 s on 4 vCPUs (Intel Xeon).", "Together these used 9.8 vCPU-minutes."]}}